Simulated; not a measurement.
{"material": "amorphous InGaZnO₄", "defect": "Si in place of Zn", "method": "These results are calculated by density functional theory, in the hybrid HSE06 unless a key names another functional. The film is modelled by 6 periodic cells, with no surface, which were chosen from 8 for a low energy and a wide gap. First the learned potential PET-MAD-S 1.6 quenched them from the melt at about 60 K/ps, with springs to keep hot anions from pairing. r²SCAN then aged each by keeping whichever of over 100 local disturbances lowered it, and r²SCAN+rVV10 relaxed it to zero stress. Plain r²SCAN then relaxed its atoms once more. Each site is a random Zn atom of a cell. The film only relaxes about the defect, and isn't melted or annealed with it, so an impurity that was there during growth may be bonded otherwise. Our plane-wave PAW DFT code relaxed each charge at fixed volume and spin, first in r²SCAN (500 eV) from distorted starts and from the neighbouring charges' structures, and then in HSE06 (450 eV) from the best of those, at the k-point (¼, ¼, ¼), with Γ too for the band edges. Spin–orbit coupling and zero-point motion are left out. Charged cells have Kumagai and Oba's correction, and vertical levels that of Gake et al., both in our own code, with the film's dielectric constants from perturbation theory in r²SCAN, at Γ in one to three of its cells.", "known_error": "In our tests, mostly on vacancies, H and main-group guests in oxides and nitrides, a site's thermodynamic level in HSE06 moved by 0.05 eV in VASP at the same structures (root mean square), by 0.2 in a cell four times as large, and by 0.2 with 60% more starts, which moved a mean of six sites by 0.1. Most hardly moved, and a few by 1 eV or more. Those starts moved HSE06's vertical levels by 0.4 eV, and formation energies in both HSE06 and r²SCAN by 0.2, apart from two sites in Si₃N₄. Where we compared them, HSE06's gaps of such cells lay from about 1.5 eV under measured ones (SiO₂ and AlN) to about 1 over (Nb₂O₅), so whether a level near an edge is in a real film's gap isn't settled.", "check_against_measurements": "In HSE06, eleven vertical levels in amorphous oxides were 0.9 eV from measured absorption, photoemission and detrapping energies (root mean square), which misses our bar of 0.6, though an absorption also has the attraction that these leave out. The error in a change was 1.2 eV, against 2.1 for predicting none. HSE06's thermodynamic levels in two silicate glasses failed against redox potentials in melts: under 80% of pairs were in order, and changes were worse than predicting none. A melt compensates each charge and these cells don't, and the errors follow the defect's charge, by about 1 eV for each unit.", "definitions": "A level is the Fermi level at which two relaxed charges are equal in energy, whatever barrier lies between them. A vertical level keeps the atoms of its first charge, and has no attraction between electron and hole. Each method's edges are its own highest filled and lowest empty levels of the same cell with nothing added. They can be tail states, and they and the film's own traps can lie on the miscoordinated atoms that a fast quench leaves. U is the level at which a charge gains an electron less that at which it loses one. It is given only at sites where every carrier is on or beside the defect, and the spin on the Si changes in both steps with no bond between anions made or broken, so its mean needn't be the difference of the mean levels. A carrier counts as spread if under about half of it lies in a sphere of 15 atoms' volume. So small a cell can't hold a shallow, hydrogen-like state. A state with no unpaired electron is spin-restricted. Each method has its own state of each charge, which is the lowest that it found, except that one with a spread carrier has to be 0.7 eV lower to count, and one with a carrier trapped elsewhere 0.5 eV. Charges that weren't tried can be lower, as the film itself can trap further carriers. A bond is any contact within 0.45 Å of the covalent radii's sum that no third atom bridges at over 80°. Formation energies have the Fermi level at the method's own valence edge, and exchange atoms with Si and hcp Zn. They leave out what the glass itself gained, where undoing the defect shows a gain. If the Si held all the change, its formal valence would be the charge plus 2. An atom's spin or share is that in its Voronoi cell.", "charges_tried": ["+2", "+1", "0", "−1"], "site": "4 of 6", "place_angstrom": [1.98, 9.57, 5.04], "bonds_of_the_Zn_that_was_there_in_r2scan": "O at 1.93, O at 1.93, O at 1.97, O at 2.03 Å", "the_host_cells_atoms_by_number_of_bonds_in_r2scan": {"Ga": {"4": 9, "5": 5, "6": 1}, "In": {"5": 5, "6": 10}, "O": {"3": 24, "4": 36}, "Zn": {"4": 11, "5": 4}}, "structure_before_relaxing_made_from_the_r2scan_host": {"lattice_angstrom": [[10.903, -0.011, -0.027], [-0.012, 10.698, -0.102], [-0.027, -0.1, 10.955]], "positions_angstrom": {"Ga1": [5.69, 5.49, 4.15], "Ga2": [9.83, 1.01, 4.79], "Ga3": [9.52, 4.23, 11.1], "Ga4": [4.11, -0.54, 3.29], "Ga5": [3.78, 9.61, 0.17], "Ga6": [2.34, 6.7, 9.95], "Ga7": [9.78, 8.36, 5.24], "Ga8": [8.16, 7.44, -0.08], "Ga9": [10.02, 4.22, 5.88], "Ga10": [1.46, 1.82, 6.13], "Ga11": [1.55, 4.39, 7.52], "Ga12": [-0.01, 6.71, 0.47], "Ga13": [7.14, 2.9, 5.71], "Ga14": [5.01, 8.21, 5.47], "Ga15": [5.27, 1.11, 8.09], "In16": [8.59, 1.51, 8.51], "In17": [2.72, 9.09, 8.07], "In18": [6.26, 4.55, 12.26], "In19": [7.21, 10.22, 10.59], "In20": [3.75, 6.66, 1.92], "In21": [1.58, 0.93, 1.96], "In22": [7.14, 10.53, 5.3], "In23": [9.68, 1.56, 0.81], "In24": [7.26, 4.57, 8.95], "In25": [11.16, 9.44, 10.3], "In26": [0.88, 8.36, 2.6], "In27": [9.12, 5.59, 3.28], "In28": [4.13, 5.8, 7.1], "In29": [4.2, 4.17, -1.23], "In30": [3.87, 2.98, 3.33], "O31": [9.85, 7.59, 10.16], "O32": [3.21, 2.49, 10.66], "O33": [10.76, 5.06, 7.33], "O34": [8.02, 0.63, 1.49], "O35": [9.54, 3.87, 1.92], "O36": [7.96, 1.67, 4.49], "O37": [6.08, 3.6, 10.45], "O38": [9.01, 0.54, 6.68], "O39": [3.69, 0.23, 8.37], "O40": [5.23, 7.38, 3.78], "O41": [9.3, 10.7, 9.89], "O42": [10.69, 9.85, 1.39], "O43": [1.63, 2.57, 7.81], "O44": [3.7, 7.79, 6.78], "O45": [4.45, 4.93, 2.85], "O46": [3.91, 9.66, 4.97], "O47": [2.21, 10.51, 0.02], "O48": [7.72, 8.63, 1.25], "O49": [5.56, 3.63, 4.93], "O50": [2.52, 4.99, 6.0], "O51": [9.61, 8.48, 7.1], "O52": [2.04, 9.99, 3.12], "O53": [8.32, 4.37, 5.25], "O54": [5.74, 2.71, 2.07], "O55": [2.07, 6.73, 3.03], "O56": [0.3, 5.04, -0.19], "O57": [-0.04, 4.95, 4.36], "O58": [3.71, 8.11, 9.82], "O59": [3.05, 5.4, 11.16], "O60": [10.59, 1.43, 3.07], "O61": [8.25, 6.23, 7.98], "O62": [0.65, 8.06, 4.85], "O63": [8.11, 5.48, 10.88], "O64": [6.79, 0.59, 8.94], "O65": [1.24, 7.59, 8.7], "O66": [5.65, 6.68, 0.85], "O67": [0.68, 2.01, 0.3], "O68": [3.73, 1.06, 2.41], "O69": [1.96, 3.17, 2.44], "O70": [5.79, 6.15, 5.9], "O71": [6.55, 8.85, 6.33], "O72": [7.79, 3.18, 7.49], "O73": [5.41, 5.67, 8.77], "O74": [10.7, 2.55, 5.58], "O75": [2.7, 5.26, 8.66], "O76": [1.02, 10.36, 8.58], "O77": [4.71, 2.93, 8.02], "O78": [8.9, 2.84, 10.13], "O79": [7.13, 5.43, 2.98], "O80": [0.73, 0.15, 5.84], "O81": [7.06, 8.27, 9.62], "O82": [9.15, 9.87, 4.26], "O83": [2.93, 2.13, 5.09], "O84": [6.08, 10.27, 3.39], "O85": [8.66, 7.05, 4.75], "O86": [10.09, 7.01, 2.05], "O87": [5.94, 1.32, 6.31], "O88": [4.17, 8.82, 1.79], "O89": [1.47, 7.77, 0.44], "O90": [5.23, 10.69, 0.02], "Zn91": [7.69, 8.19, 7.76], "Zn92": [10.29, 6.86, 8.16], "Zn93": [1.55, 6.1, 4.72], "Zn94": [0.2, 3.35, 3.21], "Zn95": [1.78, 3.77, 0.58], "Zn96": [10.51, 10.23, 7.29], "Zn97": [5.43, 7.18, 9.97], "Zn98": [4.33, 2.7, 6.2], "Zn99": [8.96, 9.74, 2.29], "Zn100": [7.74, 6.07, 6.13], "Zn101": [6.83, 1.35, 2.84], "Zn102": [2.18, 1.23, 9.48], "Zn103": [4.72, 1.74, 0.7], "Zn104": [6.16, 8.3, 2.34], "Si105": [1.98, 9.57, 5.04]}}, "gap_in_hse06_ev": 2.78, "gap_in_r2scan_ev": 1.63, "levels": [{"charges": "+2/+1", "above_valence_edge_in_hse06_ev": null, "below_conduction_edge_in_hse06_ev": null, "notes_on_hse06": ["Here there is no value, as a carrier is spread over the cell at charge +1."]}, {"charges": "+1/0", "above_valence_edge_in_hse06_ev": null, "below_conduction_edge_in_hse06_ev": null, "notes_on_hse06": ["Here there is no value, as a carrier is spread over the cell at charge +1."]}, {"charges": "0/−1", "above_valence_edge_in_hse06_ev": null, "below_conduction_edge_in_hse06_ev": null, "notes_on_hse06": ["Here there is no value, as a carrier is spread over the cell at charge −1."]}, {"charges": "+2/0", "above_valence_edge_in_hse06_ev": 2.92, "below_conduction_edge_in_hse06_ev": -0.13, "above_valence_edge_in_r2scan_ev": 2.09, "notes_on_hse06": ["Here it lies above the conduction edge, so charge 0 is at best metastable.", "Here a carrier lies mainly on the film's atoms beyond the defect's first neighbours at charge 0, in a trap that the film has anyway or that the defect made."]}], "states_in_hse06": [{"charge": "+2", "unpaired_electrons": 0, "lowest_of_the_charges_tried_at_fermi_levels": "throughout the gap", "formation_energy_in_r2scan_ev": -6.58, "correction_included_in_hse06_ev": 0.4, "bonds_of_the_added_Si": "O at 1.61, O at 1.62, O at 1.65, O at 1.66 Å", "unpaired_electrons_tried_in_either_method": [0], "starts": {"HSE06": 1, "r²SCAN": 7}, "largest_force_ev_per_angstrom": 0.04, "relaxed_positions_of_atoms_that_moved_over_0.15_angstrom": {"Ga2": [9.72, 1.12, 4.43], "Ga4": [4.35, -0.64, 3.16], "Ga7": [9.93, 8.48, 5.29], "Ga9": [10.14, 4.01, 5.83], "Ga10": [1.59, 1.7, 6.18], "Ga15": [5.12, 1.22, 8.11], "In16": [8.3, 1.59, 8.57], "In17": [2.58, 9.23, 7.94], "In22": [7.15, 10.61, 5.44], "In23": [9.73, 1.31, 0.6], "In25": [11.25, 9.26, 10.28], "In26": [1.0, 8.38, 2.45], "In28": [4.15, 5.95, 7.18], "O35": [9.47, 4.05, 1.97], "O38": [8.82, 0.52, 6.85], "O41": [9.15, 10.6, 9.75], "O46": [3.57, 9.42, 4.68], "O48": [7.79, 8.48, 1.28], "O50": [2.71, 4.91, 6.04], "O52": [1.48, 10.2, 3.4], "O57": [0.06, 4.79, 4.36], "O60": [10.51, 1.52, 2.81], "O62": [0.89, 8.33, 5.0], "O64": [6.53, 0.77, 9.18], "O68": [3.65, 0.93, 2.47], "O74": [10.75, 2.23, 5.56], "O76": [0.88, 10.41, 8.66], "O78": [8.88, 2.72, 10.23], "O79": [7.13, 5.63, 2.98], "O80": [1.62, -0.15, 6.21], "O82": [9.29, 9.95, 4.26], "O84": [6.09, 10.34, 3.56], "O85": [8.88, 7.1, 4.78], "O88": [3.66, 8.78, 1.87], "O90": [5.23, 10.52, 0.35], "Zn93": [1.76, 5.73, 4.6], "Zn94": [0.18, 3.41, 2.96], "Zn96": [10.13, 10.26, 7.74], "Zn98": [4.29, 2.95, 6.19], "Zn104": [6.54, 7.62, 2.41], "Si105": [1.94, 9.61, 4.84]}}, {"charge": "+1", "unpaired_electrons": 1, "carriers": "some spread over the cell", "bonds_of_the_added_Si": "O at 1.61, O at 1.62, O at 1.65, O at 1.66 Å", "atoms_with_most_spin": [{"atom": "In24", "spin": 0.02, "from_the_added_atom_angstrom": 8.3, "bonds": "O at 2.08, O at 2.12, O at 2.14, O at 2.15, O at 2.24 Å"}], "unpaired_electrons_tried_in_either_method": [1], "starts": {"HSE06": 2, "r²SCAN": 14}, "largest_force_ev_per_angstrom": 0.035, "relaxed_positions_of_atoms_that_moved_over_0.15_angstrom": {"Ga2": [9.73, 1.12, 4.45], "Ga4": [4.36, -0.64, 3.16], "Ga7": [9.94, 8.47, 5.29], "Ga9": [10.13, 4.02, 5.84], "Ga10": [1.59, 1.71, 6.18], "Ga15": [5.14, 1.22, 8.1], "In16": [8.33, 1.58, 8.55], "In17": [2.59, 9.23, 7.95], "In22": [7.16, 10.6, 5.43], "In23": [9.73, 1.31, 0.6], "In25": [11.23, 9.27, 10.27], "In26": [0.98, 8.38, 2.46], "In28": [4.16, 5.94, 7.17], "O35": [9.47, 4.04, 1.97], "O38": [8.85, 0.52, 6.82], "O41": [9.17, 10.59, 9.75], "O46": [3.57, 9.43, 4.69], "O48": [7.78, 8.48, 1.28], "O50": [2.71, 4.9, 6.04], "O52": [1.49, 10.19, 3.4], "O57": [0.06, 4.8, 4.36], "O60": [10.52, 1.52, 2.83], "O62": [0.9, 8.32, 5.01], "O64": [6.55, 0.76, 9.15], "O68": [3.66, 0.93, 2.47], "O74": [10.76, 2.24, 5.57], "O76": [0.89, 10.41, 8.66], "O78": [8.89, 2.71, 10.23], "O79": [7.12, 5.63, 2.98], "O80": [1.61, -0.15, 6.21], "O82": [9.3, 9.95, 4.26], "O84": [6.09, 10.34, 3.55], "O85": [8.89, 7.09, 4.79], "O88": [3.68, 8.79, 1.86], "O90": [5.23, 10.53, 0.33], "Zn93": [1.75, 5.75, 4.61], "Zn94": [0.19, 3.4, 2.97], "Zn96": [10.15, 10.26, 7.72], "Zn98": [4.28, 2.97, 6.18], "Zn104": [6.53, 7.62, 2.41], "Si105": [1.94, 9.61, 4.84]}}, {"charge": "0", "unpaired_electrons": 0, "carriers": "some trapped elsewhere in the film", "formation_energy_in_r2scan_ev": -2.39, "bonds_of_the_added_Si": "O at 1.61, O at 1.62, O at 1.63, O at 1.67 Å", "shortest_new_or_shortened_unbridged_contacts_between_the_films_cations": ["Ga7–In26 at 2.48 Å"], "trapped_pairs": [{"what": "a pair of electrons", "mainly_on": [{"atom": "In26", "share": 0.22, "from_the_added_atom_angstrom": 2.8, "bonds": "O at 1.98, O at 2.20, O at 2.26, Ga at 2.48, O at 2.49 Å"}, {"atom": "Ga7", "share": 0.2, "from_the_added_atom_angstrom": 3.8, "bonds": "O at 1.82, O at 1.90, O at 1.94, In at 2.48 Å"}, {"atom": "O85", "share": 0.11, "from_the_added_atom_angstrom": 5.4, "bonds": "Ga at 1.82, Zn at 1.91, In at 2.15 Å"}]}], "other_minima": [{"uncorrected_energy_over_this_in_hse06_ev": 0.75, "unpaired_electrons": 0, "carriers": "some spread over the cell"}], "unpaired_electrons_tried_in_either_method": [0, 2], "starts": {"HSE06": 3, "r²SCAN": 32}, "largest_force_ev_per_angstrom": 0.024, "relaxed_positions_of_atoms_that_moved_over_0.15_angstrom": {"Ga2": [9.72, 1.08, 4.86], "Ga4": [4.41, -0.56, 3.13], "Ga7": [9.57, 8.37, 5.15], "Ga12": [0.09, 6.66, 0.7], "Ga15": [5.15, 1.12, 7.92], "In16": [8.34, 1.59, 8.36], "In17": [2.54, 9.07, 7.77], "In21": [1.38, 0.48, 2.09], "In23": [9.8, 1.27, 0.26], "In25": [11.45, 9.15, 10.31], "In26": [0.63, 7.73, 3.8], "In28": [4.13, 6.0, 7.17], "O31": [9.97, 7.51, 10.26], "O34": [8.09, 0.66, 1.27], "O35": [9.29, 3.86, 1.99], "O36": [7.98, 1.8, 4.42], "O41": [9.14, 10.68, 9.47], "O42": [10.59, 10.1, 1.07], "O44": [4.21, 8.0, 7.08], "O46": [3.92, 9.77, 4.83], "O50": [2.76, 4.82, 6.05], "O52": [1.7, 9.62, 3.45], "O54": [5.62, 2.63, 2.01], "O55": [2.17, 6.59, 3.31], "O56": [0.27, 4.98, 0.02], "O57": [-0.04, 4.77, 4.3], "O60": [10.83, 1.28, 3.42], "O62": [1.92, 8.37, 5.83], "O64": [6.6, 0.68, 8.95], "O67": [0.6, 2.16, 0.92], "O68": [3.48, 0.93, 2.47], "O69": [2.01, 3.63, 2.69], "O71": [6.67, 8.93, 6.24], "O72": [7.67, 3.3, 7.46], "O74": [10.7, 2.44, 5.84], "O78": [9.06, 2.82, 10.01], "O79": [7.04, 5.58, 2.9], "O80": [1.47, 0.1, 5.96], "O82": [8.99, 9.96, 4.21], "O83": [2.99, 2.28, 5.06], "O84": [6.16, 10.49, 3.31], "O85": [8.39, 7.06, 4.69], "O86": [10.11, 6.93, 2.2], "O88": [3.99, 8.81, 1.82], "O89": [1.61, 7.64, 0.52], "Zn93": [1.95, 4.94, 4.2], "Zn94": [0.07, 3.12, 2.83], "Zn96": [10.24, 10.18, 7.64], "Zn98": [4.2, 3.18, 6.2], "Zn101": [7.01, 1.47, 2.66], "Zn102": [2.29, 1.18, 9.3], "Zn103": [4.51, 1.64, 0.69], "Zn104": [6.5, 7.67, 2.37], "Si105": [2.26, 9.69, 4.98]}}, {"charge": "−1", "unpaired_electrons": 1, "carriers": "some spread over the cell", "bonds_of_the_added_Si": "O at 1.61, O at 1.62, O at 1.63, O at 1.67 Å", "shortest_new_or_shortened_unbridged_contacts_between_the_films_cations": ["Ga7–In26 at 2.48 Å"], "atoms_with_most_spin": [{"atom": "In24", "spin": 0.03, "from_the_added_atom_angstrom": 8.2, "bonds": "O at 2.09, O at 2.13, O at 2.15, O at 2.15, O at 2.23 Å"}], "unpaired_electrons_tried_in_either_method": [1], "starts": {"HSE06": 1, "r²SCAN": 44}, "largest_force_ev_per_angstrom": 0.024, "relaxed_positions_of_atoms_that_moved_over_0.15_angstrom": {"Ga2": [9.72, 1.08, 4.86], "Ga4": [4.42, -0.55, 3.14], "Ga7": [9.57, 8.37, 5.16], "Ga12": [0.08, 6.67, 0.71], "Ga15": [5.16, 1.13, 7.92], "In16": [8.36, 1.59, 8.36], "In17": [2.54, 9.07, 7.79], "In20": [3.61, 6.73, 1.9], "In21": [1.39, 0.48, 2.1], "In23": [9.81, 1.27, 0.26], "In25": [11.43, 9.16, 10.31], "In26": [0.63, 7.73, 3.82], "In28": [4.14, 6.0, 7.18], "O31": [9.97, 7.51, 10.27], "O34": [8.09, 0.66, 1.27], "O35": [9.3, 3.86, 2.01], "O36": [7.98, 1.81, 4.42], "O41": [9.16, 10.67, 9.47], "O42": [10.59, 10.1, 1.08], "O44": [4.22, 8.01, 7.09], "O46": [3.92, 9.78, 4.83], "O50": [2.75, 4.83, 6.06], "O52": [1.7, 9.62, 3.46], "O55": [2.18, 6.6, 3.32], "O56": [0.27, 4.98, 0.03], "O57": [-0.04, 4.79, 4.31], "O60": [10.84, 1.29, 3.44], "O62": [1.92, 8.38, 5.83], "O64": [6.61, 0.68, 8.93], "O67": [0.61, 2.16, 0.93], "O68": [3.48, 0.94, 2.47], "O69": [2.01, 3.64, 2.69], "O71": [6.67, 8.94, 6.25], "O72": [7.68, 3.3, 7.45], "O74": [10.69, 2.44, 5.85], "O78": [9.06, 2.83, 10.01], "O79": [7.04, 5.59, 2.91], "O80": [1.47, 0.1, 5.96], "O82": [8.99, 9.96, 4.21], "O83": [2.99, 2.28, 5.07], "O84": [6.17, 10.49, 3.31], "O85": [8.39, 7.07, 4.7], "O86": [10.12, 6.93, 2.22], "O88": [3.99, 8.82, 1.82], "O89": [1.6, 7.65, 0.53], "Zn93": [1.95, 4.94, 4.21], "Zn94": [0.07, 3.13, 2.83], "Zn96": [10.24, 10.19, 7.64], "Zn98": [4.2, 3.2, 6.21], "Zn101": [7.02, 1.48, 2.67], "Zn102": [2.29, 1.18, 9.31], "Zn103": [4.52, 1.66, 0.69], "Zn104": [6.5, 7.68, 2.38], "Si105": [2.26, 9.7, 4.98]}}]}